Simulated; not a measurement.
{"material": "Cmcm Pd₃Te₂(010) on Pm-3m YbHg(100)", "family": "joints between two conductors", "design": {"substrate": "YbHg", "film": "Pd3Te2", "fit": 1}, "method": "One abrupt interface between two stoichiometric slabs in vacuum, at 0 K, with the film strained to the substrate. Indices are on the axes of each space group's standard setting. Each crystal was relaxed beforehand in r²SCAN+rVV10 in VASP. The learned potential PET-MAD ranked its faces and endings, and with D3 chose the arrangement, and but for magnetic metals and some other magnets set the film's thinning and inner displacements and each slab's far face, which DFT holds as they are. r²SCAN+rVV10 in our DFT code (PAW, 480 eV, dipole correction) relaxed up to 6 Å on each side of the interface, and the same atoms of each slab alone, for up to three pairs of endings. The values are those of the pair with the highest work of separation less the cost of its two cuts, which is the potential's less what the bare slabs gain in DFT.", "check_against_measurements": {"summary": "The works were compared with published values for 30 pairs. The 6 pairs of solid elements, whose values rest on estimated surface energies, were 0.27 J/m² off (root mean square), but the 24 of a metal on a carbide, nitride or boride, mostly measured as liquid drops and then raised by 28% (the median by which the solid metals' calculated surface energies exceed their liquids' measured surface tensions), were 1.3 J/m² too high on average, and their differences hardly beat predicting none (1.15 against 1.26 J/m²). The work functions of 41 faces, nearly all of elements, were 0.31 eV off, and 0.11 eV too low on average. Works between other compounds, and the distance, are unchecked. About a fifth of the library was added after this comparison: most of its magnets, ordered alloys and semimetals, every crystal of over 24 atoms, and those with Pr, Nd or a noble gas.", "properties": {"work of separation": {"bar": "missed, with an error in a change of 1.18 J/m², against a bar of 0.45 and 1.44 for predicting no change", "least_change_taken_as_resolved": "1.45 J/m²"}, "contact potential": {"bar": "missed, with an error in a change of 0.41 eV, against a bar of 0.30 and 0.82 for predicting no change", "least_change_taken_as_resolved": "0.45 eV"}}}, "warnings": ["Nothing tests how far the two crystals would react in time, or whether this interface could be grown. Other faces, endings or oxygen contents can give very different values."], "caution": "Some of these results are doubtful; see the notes after them.", "substrate": {"formula": "YbHg", "space_group": "Pm-3m", "lattice_lengths_A": [3.637, 3.637, 3.637], "face": "(100)", "cells_in_the_ending": 1, "outer_planes_before_relaxing": "Yb, Hg at 1.8 Å", "on_the_relaxed_bare_face": "each element's outermost atom lies at a depth of 0.0 Å for Yb and 1.8 Å for Hg", "bare_work_function_eV": 3.27}, "film": {"formula": "Pd3Te2", "space_group": "Cmcm", "lattice_lengths_A": [3.875, 12.691, 7.969], "face": "(010)", "cells_in_the_ending": 1, "outer_planes_before_relaxing": "Pd, Te₂ at 0.4 Å, Pd at 0.8 Å, Pd₂ at 2.5 Å", "on_the_relaxed_bare_face": "each element's outermost atom lies at a depth of 0.0 Å for Te and 0.9 Å for Pd", "note": "The lattice lengths are the unstrained crystal's, and the bare levels the strained film's.", "bare_work_function_eV": 4.91}, "fit": "2 cells of Pd₃Te₂(010) on 5 of YbHg(100), with [001] along [012], in 66.1 Å² and 80 atoms; the film is strained by +4.9% and +2.1% in the plane and −3.9% along its normal", "values": {"work_of_separation_J_per_m2": 2.48, "shortest_distance_across_A": 2.81, "contact_potential_eV": 1.64}, "standard_errors": {"work_of_separation_J_per_m2": 0.02, "contact_potential_eV": 0.1, "shortest_distance_across_A": 0.03}, "definitions": {"work_of_separation_J_per_m2": "The energy to part the interface into two relaxed slabs, with the film still strained.", "shortest_distance_across_A": "The shortest distance between an atom of the substrate and one of the film.", "contact_potential_eV": "The film's work function less the substrate's, on the bare faces that join.", "standard_errors": "Rough allowances for tied endings, a field in a slab, charge in r²SCAN's bands or a semimetal's gap on the k-mesh. They aren't statistical, and leave out the method's own error."}, "search": ["the learned potential PET-MAD, with D3's dispersion, relaxed 48 placings of 6 pairs of endings, and has a work of separation of 2.34 J/m² for this one", "YbHg ends, before relaxing and in one cell of its face, in Yb, Hg at 1.8 Å", "Pd₃Te₂ ends, before relaxing and in one cell of its face, in Pd, Te₂ at 0.4 Å, Pd at 0.8 Å, Pd₂ at 2.5 Å", "the potential has no spin, and was given Ca in place of Yb"], "other_endings": ["in the same DFT with Pd₃Te₂ ending in Pd₂, Te₂ at 1.1 Å, Pd₂ at 2.2 Å, which ranks 0.02 J/m² behind: contact potential +1.44 eV and work of separation 2.52 J/m², with a bare work function of 4.71 eV for Pd₃Te₂ and Pd–Yb nearest across (its joined cell's furthest atom, of Pd, moved 2.16 Å; less sure, for a rearranged joined cell, a rearranged bare slab and a slab that may have changed form)", "in the same DFT with YbHg ending in Hg, Yb at 1.8 Å and Pd₃Te₂ ending in Pd₂, Te₂ at 1.1 Å, Pd₂ at 2.2 Å, which ranks 1.05 J/m² behind: contact potential +0.59 eV and work of separation 1.47 J/m², with a bare work function of 4.12 eV for YbHg, a bare work function of 4.71 eV for Pd₃Te₂ and Pd–Hg nearest across (its joined cell's furthest atom, of Pd, moved 1.02 Å; less sure, for a rearranged bare slab and a slab that may have changed form)", "another pair of endings ties with the first, in this ranking or in the potential's alone, so its values could have come first"], "bonding": "shortest distance across 2.81 Å (Pd–Yb, the film's atom first); contacts within 1.17 times their covalent radii and 0.7 Å of both atoms' shortest: Pd–Yb 12.1 per nm² at 2.81–3.49 Å, Te–Yb 19.7 per nm² at 2.92–3.24 Å", "structure": {"cell_A": [[3.637, 7.274, 0.0], [-7.274, 3.637, 0.0], [0.0, 0.0, 40.32]], "symbols": "Hg Yb Hg Yb Hg Yb Hg Yb Hg Yb Hg Yb Hg Yb Hg Yb Hg Yb Hg Yb Hg Yb Hg Yb Hg Yb Hg Yb Hg Yb Hg Yb Hg Yb Hg Yb Hg Yb Hg Yb Pd Pd Te Te Pd Pd Pd Te Te Pd Pd Pd Te Te Pd Pd Pd Te Te Pd Pd Pd Te Te Pd Pd Pd Te Te Pd Pd Pd Te Te Pd Pd Pd Te Te Pd", "substrate_atoms": 40, "positions_from_the_learned_potential_A": [[-1.82, 5.45, 7.42], [-3.64, 3.64, 9.3], [-1.82, 5.46, 11.19], [-3.64, 3.64, 13.11], [-1.82, 5.46, 14.93], [-3.6, 3.66, 16.85], [-1.81, 5.4, 18.75], [-3.52, 3.83, 21.25], [-1.82, 9.09, 7.42], [-3.64, 7.27, 9.3], [-1.82, 9.1, 11.19], [-3.64, 7.27, 13.11], [-1.82, 9.09, 14.93], [-3.64, 7.28, 16.88], [-1.65, 9.25, 18.89], [-3.68, 7.35, 20.44], [-5.45, 5.45, 7.42], [-3.64, 10.91, 9.3], [-5.45, 5.46, 11.19], [0.0, 0.0, 13.11], [-5.46, 5.46, 14.93], [-3.63, 10.9, 16.93], [-5.38, 5.25, 18.9], [-3.55, 10.83, 21.01], [1.82, 5.45, 7.42], [0.0, 3.64, 9.3], [1.82, 5.46, 11.19], [0.0, 3.64, 13.11], [1.82, 5.46, 14.93], [0.04, 3.59, 16.89], [1.74, 5.53, 18.69], [-0.06, 3.47, 20.6], [-1.82, 1.81, 7.42], [0.0, 7.27, 9.3], [-1.82, 1.82, 11.19], [0.0, 7.27, 13.11], [-1.82, 1.82, 14.93], [-0.06, 7.28, 16.85], [-1.92, 1.78, 18.74], [0.07, 7.25, 20.8], [2.17, 5.38, 32.9], [-0.16, 0.73, 32.9], [1.0, 3.06, 32.5], [-2.63, 9.42, 32.29], [-0.17, 5.26, 31.22], [-1.46, 2.67, 31.21], [1.01, 7.6, 29.65], [0.12, 1.25, 29.26], [1.91, 4.85, 29.26], [-4.45, 5.78, 28.84], [-3.31, 8.1, 27.22], [-5.65, 3.49, 27.3], [-4.48, 5.8, 26.22], [2.84, 6.64, 26.04], [1.58, 4.31, 25.23], [0.25, 1.77, 25.04], [-3.3, 8.54, 24.01], [-1.76, 1.73, 22.72], [1.74, 5.12, 22.5], [-5.48, 6.1, 22.5], [-1.47, 7.2, 32.9], [-3.79, 2.54, 32.9], [-2.64, 4.88, 32.5], [1.01, 7.6, 32.29], [-3.81, 7.08, 31.22], [-5.1, 4.49, 31.21], [-2.63, 9.42, 29.65], [-3.52, 3.07, 29.26], [-1.73, 6.67, 29.26], [-0.81, 3.96, 28.84], [0.38, 6.25, 27.26], [-1.9, 1.66, 27.26], [-0.84, 3.95, 26.21], [-0.73, 8.52, 26.19], [-1.96, 6.26, 25.37], [-3.28, 3.61, 25.12], [-0.61, 8.52, 23.45], [-5.53, 3.66, 23.55], [-2.1, 6.31, 22.71], [-0.76, 4.11, 23.44]], "relaxed_positions_A": [[-1.82, 5.45, 7.42], [-3.64, 3.64, 9.3], [-1.82, 5.46, 11.19], [-3.64, 3.64, 13.11], [-1.82, 5.46, 14.93], [-3.62, 3.65, 16.87], [-1.84, 5.42, 18.74], [-3.5, 3.84, 21.17], [-1.82, 9.09, 7.42], [-3.64, 7.27, 9.3], [-1.82, 9.1, 11.19], [-3.64, 7.27, 13.11], [-1.82, 9.09, 14.93], [-3.64, 7.29, 16.87], [-1.69, 9.2, 18.87], [-3.72, 7.36, 20.44], [-5.45, 5.45, 7.42], [-3.64, 10.91, 9.3], [-5.45, 5.46, 11.19], [0.0, 0.0, 13.11], [-5.46, 5.46, 14.93], [-3.62, 10.91, 16.91], [-5.4, 5.3, 18.88], [-3.55, 10.83, 20.88], [1.82, 5.45, 7.42], [0.0, 3.64, 9.3], [1.82, 5.46, 11.19], [0.0, 3.64, 13.11], [1.82, 5.46, 14.93], [0.03, 3.61, 16.87], [1.76, 5.53, 18.66], [-0.06, 3.52, 20.51], [-1.82, 1.81, 7.42], [0.0, 7.27, 9.3], [-1.82, 1.82, 11.19], [0.0, 7.27, 13.11], [-1.82, 1.82, 14.93], [-0.06, 7.28, 16.85], [-1.89, 1.78, 18.71], [0.06, 7.25, 20.68], [2.15, 5.36, 32.8], [-0.17, 0.71, 32.8], [0.98, 3.04, 32.4], [-2.64, 9.4, 32.19], [-0.19, 5.24, 31.11], [-1.48, 2.65, 31.11], [0.99, 7.58, 29.55], [0.1, 1.24, 29.16], [1.89, 4.83, 29.16], [-4.46, 5.77, 28.74], [-3.25, 8.09, 27.13], [-5.6, 3.45, 27.2], [-4.47, 5.8, 26.13], [2.88, 6.6, 25.97], [1.58, 4.28, 25.08], [0.24, 1.72, 24.98], [-3.31, 8.56, 23.89], [-1.78, 1.68, 22.56], [1.74, 5.19, 22.43], [-5.56, 6.14, 22.43], [-1.48, 7.18, 32.8], [-3.81, 2.53, 32.8], [-2.65, 4.86, 32.4], [0.99, 7.58, 32.19], [-3.82, 7.06, 31.11], [-5.11, 4.47, 31.11], [-2.64, 9.4, 29.55], [-3.54, 3.05, 29.16], [-1.74, 6.65, 29.16], [-0.83, 3.95, 28.74], [0.41, 6.25, 27.11], [-1.85, 1.59, 27.13], [-0.84, 3.95, 26.11], [-0.68, 8.53, 26.08], [-1.95, 6.29, 25.25], [-3.26, 3.63, 25.0], [-0.62, 8.52, 23.38], [-5.53, 3.68, 23.41], [-2.08, 6.27, 22.59], [-0.83, 4.04, 23.29]], "largest_force_eV_per_A": 0.024}, "notes_on_the_results": {"warnings": ["The joined cell has rearranged, moving an atom of Pd in Pd₃Te₂ by 2.2 Å, and another search could end elsewhere.", "Alone, the slab of Pd₃Te₂ has rearranged, moving an atom of Pd by 2.1 Å. Its bare levels are that slab's, and the work is measured against it."]}, "run_times": ["structure search with the learned potential PET-MAD and D3 (80 atoms): 282 s on 16 vCPUs (AMD EPYC).", "r²SCAN+rVV10 relaxation of a slab in our DFT code, 5 runs (40 to 80 atoms): 170 to 1,310 s each on 16 vCPUs (AMD EPYC).", "r²SCAN+rVV10 single point of a slab in our DFT code, 5 runs (40 to 80 atoms): 172 to 2,198 s each on 16 vCPUs (AMD EPYC, Intel Xeon).", "r²SCAN+rVV10 relaxation of a slab in our DFT code, 2 runs (40 atoms): 82 to 83 s each on 16 vCPUs (AMD EPYC).", "r²SCAN+rVV10 single point of a slab in our DFT code, 2 runs (40 atoms): 33 to 51 s each on 16 vCPUs (AMD EPYC)."]}